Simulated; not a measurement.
{"formula": "CuInZrS3", "space_group": "P2_1/m", "property": "Bader charges", "method": {"name": "r²SCAN, with Bader's analysis of the density", "program": "our DFT code", "known_error": "In our tests on over 100 crystals, our DFT code's and VASP's mean charges of an element differed by 0.01 e in the median, and by about 0.3 e at most, in perchlorates, where our DFT code's match a calculation with all the electrons."}, "notes": ["Sites are numbered by element in the order of the structure's list, and are given only where an element's atoms differ by 0.05 e or more.", "A Bader charge is not an oxidation state: in a salt it's usually smaller, and in an alloy it also counts how the atoms share the space.", "Our own script averages the atoms' charges, and gives any maximum of the density on a bond between two like atoms of a non-metal or metalloid to those atoms.", "The remaining notes are on the crystal's structure and ground state.", "r²SCAN puts Cu's and Ag's filled d levels too high, so such a compound's gap is typically 0.6 to 1.1 eV too narrow, and can close."], "structure": {"cell": {"a": 8.5, "b": 3.725, "c": 8.934, "beta": 110.17}, "sites": [["Cu", "2e", 0.0817, 0.25, 0.1022], ["In", "2e", 0.2173, 0.25, 0.75], ["Zr", "2e", 0.6847, 0.25, 0.6633], ["S", "2e", 0.1203, 0.25, 0.3695], ["S", "2e", 0.534, 0.25, 0.3476], ["S", "2e", 0.7865, 0.25, 0.9619]], "relaxed_in": "r²SCAN", "starting_structure": "a calculated one from the Alexandria database"}, "values": {"mean_charges_e": {"Cu": 0.44, "In": 0.77, "Zr": 2.13, "S": -1.11}, "charges_of_unlike_sites_e": {"S1": -1.12, "S2": -1.21, "S3": -1.01}, "mean_basin_volumes_Å3": {"Cu": 12.2, "In": 27.5, "Zr": 12.5, "S": 26.5}}, "ground_state": {"method": "r²SCAN", "program": "our DFT code", "energy_above_hull_meV_per_atom": 43, "magnetic_order": "none"}, "run_times": {"this_property": ["Our DFT code, r²SCAN single point with Bader charges (12 atoms, 144 k-points): 29 s on 4 vCPUs (AMD EPYC)."]}}